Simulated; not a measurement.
{"formula": "C20H15I2NO", "space_group": "P-1", "property": "orbital make-up of the electronic states", "method": {"name": "r²SCAN+rVV10, with Löwdin's projections of the states", "program": "our DFT code", "known_error": "In our tests on 61 crystals, our DFT code and VASP agreed within 0.05 eV on a centre and 1 point on a share nine times in ten, but another choice of orbitals often changes a share by 10 to 60% of itself, and typically moves a centre by 0.1 eV, or by 0.3 for an early metal's d and 0.7 for a metal's p."}, "notes": ["Our DFT code projects the states on free atoms' orbitals, made orthogonal by Löwdin's method, and our own script averages over energy, so counts and shares are approximate.", "A shell's centre is the mean energy of the middle 80% of its filled states, over all its element's atoms, and its marks are the means around their 10% and 90% points. Its count includes its share of the bonds, so a formally empty shell has one too.", "Energies are from the valence-band top, and states are counted down to −12 eV. A shell may have gaps between its marks, so its centre is a mean and needn't be a level. Weight in a distant band can pull a mark far out, and the centre too.", "The shares of the highest filled and the lowest empty state are means over any states that are degenerate with them. Those within 0.3 eV can differ, since a flatter band nearby can outweigh that state.", "The rest of the states lies in shells that aren't named, such as most elements' outer s, or in no orbital, as between the atoms.", "These states are calculated without spin–orbit coupling, which would split I 5p.", "The remaining notes are on the crystal's structure and ground state.", "In a crystal of molecules, the gap in r²SCAN+rVV10 was typically 35 to 45% narrower than by G₀W₀ in our tests."], "caution": "Some of these results are doubtful; see the notes after them.", "structure": {"cell": {"a": 8.967, "b": 10.283, "c": 10.799, "alpha": 95.24, "beta": 102.2, "gamma": 106.45}, "sites": [["C", "2i", 0.0532, 0.2019, 0.2095], ["C", "2i", 0.0705, 0.4006, 0.3545], ["C", "2i", 0.0951, 0.6427, 0.6663], ["C", "2i", 0.1133, 0.8382, 0.8154], ["C", "2i", 0.1449, 0.3213, 0.2941], ["C", "2i", 0.1526, 0.9705, 0.4114], ["C", "2i", 0.1651, 0.8743, 0.3181], ["C", "2i", 0.189, 0.762, 0.7517], ["C", "2i", 0.1993, 0.3849, 0.9743], ["C", "2i", 0.2252, 0.5185, 0.0321], ["C", "2i", 0.2398, 0.9868, 0.5378], ["C", "2i", 0.2569, 0.3612, 0.8676], ["C", "2i", 0.2656, 0.795, 0.3517], ["C", "2i", 0.3073, 0.6284, 0.9819], ["C", "2i", 0.34, 0.9076, 0.5722], ["C", "2i", 0.3405, 0.4719, 0.8191], ["C", "2i", 0.3521, 0.8115, 0.4781], ["C", "2i", 0.365, 0.6066, 0.8738], ["C", "2i", 0.4309, 0.9224, 0.7093], ["C", "2i", 0.45, 0.7272, 0.82], ["H", "2i", 0.0757, 0.0335, 0.3861], ["H", "2i", 0.1123, 0.1418, 0.1617], ["H", "2i", 0.0981, 0.862, 0.2192], ["H", "2i", 0.1415, 0.4956, 0.4182], ["H", "2i", 0.1551, 0.5839, 0.6179], ["H", "2i", 0.1353, 0.2984, 0.0127], ["H", "2i", 0.1798, 0.5359, 0.1154], ["H", "2i", 0.2305, 0.0625, 0.6103], ["H", "2i", 0.2741, 0.3518, 0.3096], ["H", "2i", 0.2364, 0.2572, 0.8226], ["H", "2i", 0.2778, 0.7208, 0.2795], ["H", "2i", 0.3262, 0.7333, 0.025], ["H", "2i", 0.4311, 0.7503, 0.5047], ["H", "2i", 0.4326, 0.0173, 0.765], ["H", "2i", 0.4455, 0.0756, 0.2839], ["O", "2i", 0.4059, 0.2446, 0.1753], ["N", "2i", 0.3588, 0.8044, 0.7693], ["I", "2i", 0.2447, 0.0069, 0.9604], ["I", "2i", 0.4139, 0.4267, 0.6516]], "relaxed_in": "r²SCAN+rVV10", "starting_structure": "a measured one from the Crystallography Open Database"}, "values": {"filled_shells": {"C 2p": {"electrons_per_atom": 2.8, "centre_eV": -4.44, "lower_mark_eV": -9.1, "upper_mark_eV": -0.7}, "H 1s": {"electrons_per_atom": 0.7, "centre_eV": -5.38, "lower_mark_eV": -9.4, "upper_mark_eV": -2.7}, "O 2p": {"electrons_per_atom": 4.6, "centre_eV": -3.02, "lower_mark_eV": -6.5, "upper_mark_eV": -0.5}, "N 2p": {"electrons_per_atom": 3.3, "centre_eV": -4.96, "lower_mark_eV": -10.3, "upper_mark_eV": -0.6}, "I 5p": {"electrons_per_atom": 4.9, "centre_eV": -1.43, "lower_mark_eV": -4.2, "upper_mark_eV": -0.3}}, "shares_within_0.3_eV_of_the_valence_band_top_percent": {"C 2p": 60, "I 5p": 28, "O 2p": 8, "N 2p": 3, "H 1s": 1, "the rest": 1}, "shares_within_0.3_eV_of_the_conduction_band_bottom_percent": {"C 2p": 65, "I 5p": 13, "O 2p": 3, "H 1s": 2, "N 2p": 2, "the rest": 15}, "shares_of_the_highest_filled_state_percent": {"C 2p": 49, "I 5p": 42, "O 2p": 7, "N 2p": 1, "the rest": 1}, "shares_of_the_lowest_empty_state_percent": {"C 2p": 41, "I 5p": 28, "H 1s": 4, "N 2p": 1, "the rest": 26}}, "ground_state": {"method": "r²SCAN+rVV10", "program": "our DFT code", "energy_above_hull_meV_per_atom": 236, "magnetic_order": "none"}, "notes_on_the_results": {"notes": ["What a shell has below the lowest energy that is counted, as in the 2s bands of N, O and F, is left out, so its count can be short. That limit may run through a band here, so the marks and centres of N 2p may depend on it."]}, "run_times": {"this_property": ["Our DFT code, r²SCAN+rVV10 single point with density of states (78 atoms, 3×3×3 k-mesh, 252-point k-mesh for the density of states): 8.6 min on 16 vCPUs (Intel Xeon)."]}}